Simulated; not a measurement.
{"fragment": "SiClN(CH3)2", "formula": "SiC2H6NCl", "face": "TaSi₂(10-12)", "about": "Part of a network of reactions for the thermal atomic layer deposition of TaSi2 on itself. The slab was cut from the crystal at rev-vdW-DF2's lattice (a = 4.800, c = 6.586 Å), and is 7.6 Å thick, with its lowest 52% of atoms held and Si outermost. In rev-vdW-DF2 it had the lowest surface energy of 24 endings of 6 low-index faces that aren't polar, each in its smallest cell, at chemical potentials midway between those of the film's equilibria with its two neighbouring solids. In rev-vdW-DF2's tests of this slab with Cl, CO and an adatom, a finer k-mesh than the energies' moved an energy of adsorption by up to 0.009 eV (0.6%), a wider cell (where the site was the same) by 0.01 eV (0.7%), and more held layers by 0.06 eV (3.8%), where the percentages are of those energies' mean size.", "method": "Plane-wave PAW DFT. rev-vdW-DF2 made the structures and vibrations, from starts that learned potentials proposed, and r²SCAN+rVV10, optB88-vdW and RPBE are single points on those structures. optB88-vdW is close kin to rev-vdW-DF2, so their agreement shows little, and RPBE has no dispersion, so it binds large fragments too weakly. A star marks what is adsorbed. Each fragment is alone in its cell on a clean face, where a film that grows is crowded and rough. Energies are electronic, with no zero-point energy unless they say so. The slab is Ta27Si60, with its lowest 45 atoms held, in a cell of 1.53 nm² by 25 Å, with a dipole correction. Its k-mesh is 2×2 shifted for structures and 3×3 shifted for energies, which are extrapolated from a Gaussian smearing of 0.2 eV. Each energy had a search for lower electronic states. rev-vdW-DF2's also tested for a magnet, and the other methods have spin only where it found one. Free molecules and solids were relaxed in rev-vdW-DF2 too, in cells and meshes of their own, and each method has one cutoff for them and the slab. Atoms count as bonded within 1.22 times the sum of their covalent radii plus 0.1 Å, and hollows of different stacking aren't told apart. Wavenumbers are with the slab held still, so by the reduced mass the stretch of a bond to one of its atoms is too low, by up to about half where that atom is much the lighter.", "search": "The learned potential PET-MAD relaxed 112 starts, which were made by docking it at random sites. It then tried 96 changes to the lowest. Another learned potential relaxed 144 more starts. DFT relaxed 5 of the proposed structures.", "known_errors": ["Against 9 binding energies of H, O and small molecules on Ru, Rh and Ir, derived from measurements, the mean absolute error was 0.33 eV (29% of the mean size) in rev-vdW-DF2, 0.49 (43%) in r²SCAN+rVV10, 0.33 (29%) in optB88-vdW and 0.29 (25%) in RPBE. In rev-vdW-DF2, all of them were too strong. RPBE's error is mostly that of NH₃ and two alkanes, which it binds too weakly or not at all. In rev-vdW-DF2, 7 differences between them of over 0.2 eV (0.61 on average) were 25% off, and 100% had the right sign. So rev-vdW-DF2 missed our pass mark (0.2 eV and 25%, with differences under 50% off and 85% right in sign). Trends between faces are barely tested. No measured case had a halogen, a precursor or a large ligand, or was on Mo or a compound.", "A random 75 early fragments were searched again, about three times as hard and from another seed. In rev-vdW-DF2 that found a state over 0.1 eV lower (3% of a mean formation energy) in 6 of them, by at most 0.8 eV. The larger ones among them had had about 50 to 65 starts on PET-MAD, where later ones have 112."], "first_starts_that_became_something_else_on_PET-MAD": {"SiN(CH3)2* + Cl*": 5}, "formation_energy_eV": {"reaction": "2 CH4(g) + NH3(g) + SiH4(g) + HCl(g) → SiClN(CH3)2* + 5 H2(g)", "rev-vdW-DF2": -0.78, "r²SCAN+rVV10": -0.61, "optB88-vdW": -0.7, "RPBE": 1.0, "range": "1.78 eV, 230% of their mean size (0.17 eV without RPBE)", "signs": "differ, but only by RPBE's"}, "in_rev-vdW-DF2": {"bonded": "N to 1 Si; Si to 1 Si and 2 Ta", "bonds_to_the_slab_Å": {"N5–Si(s)": [1.94], "Si10–Si(s)": [2.49], "Si10–Ta(s)": [2.61, 2.62]}, "own_bonds_Å": {"C1–N5": 1.48, "N5–C6": 1.48, "N5–Si10": 1.92, "Si10–Cl11": 2.13}, "bader_charge_e": -0.67, "bader_charges_e": {"C1": 0.28, "N5": -1.5, "C6": 0.28, "Si10": 0.85, "Cl11": -0.75}, "work_function_eV": {"clean": 4.94, "with_it": 4.54}, "d_band_centre_of_the_bonded_atoms_when_clean_eV": 0.59, "largest_move_of_a_slab_atom_Å": 0.09, "poses_and_their_eV_above_it_on_the_structures_mesh": [["N to 1 Si; Si to 1 Si and 2 Ta", 0.0], ["N to 1 Si; Si to 1 Si and 2 Ta", 0.12], ["N to 1 Si; Si to 2 Si and 1 Ta", 0.28], ["N to 1 Si; Si to 2 Si and 2 Ta", 0.3], ["N to 1 Ta; Si to 2 Si and 1 Ta", 0.43]], "structure_Å": "C1 0.00 0.00 2.37; H2 0.96 -0.06 1.85; H3 0.12 0.57 3.30; H4 -0.35 -1.02 2.61; N5 -0.99 0.69 1.51; C6 -2.27 0.78 2.25; H7 -2.66 -0.23 2.44; H8 -3.01 1.34 1.67; H9 -2.10 1.30 3.21; Si10 -0.35 2.27 0.63; Cl11 -0.18 3.53 2.33; Si(s) -1.12 0.11 -0.34; Ta(s) -1.81 2.49 -1.53; Ta(s) 1.26 1.31 -1.20"}, "run_times": ["a search for a fragment's poses with the learned potential PET-MAD (98 atoms): 1,064 s on 16 vCPUs (Intel Xeon).", "relaxations with a learned potential, and not DFT (98 atoms): 36 s on one shared H100.", "rev-vdW-DF2 relaxation of a slab, 6 runs (87 to 98 atoms): 36 to 595 s each on 16 vCPUs (AMD EPYC, Intel Xeon).", "rev-vdW-DF2 single point on a slab, with a search for lower electronic states, 3 runs (87 to 98 atoms): 24 to 341 s each on 16 vCPUs (AMD EPYC).", "r²SCAN+rVV10 single point on a slab, with a search for lower electronic states, 2 runs (87 to 98 atoms): 135 to 207 s each on 16 vCPUs (AMD EPYC).", "optB88-vdW single point on a slab, with a search for lower electronic states, 2 runs (87 to 98 atoms): 43 to 89 s each on 16 vCPUs (AMD EPYC).", "RPBE single point on a slab, with a search for lower electronic states, 2 runs (87 to 98 atoms): 48 to 169 s each on 16 vCPUs (AMD EPYC, Intel Xeon).", "rev-vdW-DF2 force constants of an adsorbate by finite differences in the DFT code, 2 runs (98 atoms): 753 to 3,171 s each on 16 vCPUs (AMD EPYC, Intel Xeon)."]}